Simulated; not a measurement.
{"formula": "ScZrSe3", "space_group": "C2/m", "property": "plasma frequency and Fermi velocity", "method": {"name": "r²SCAN", "program": "The DFT code and BoltzTraP2 26.3.1", "known_error": "In our tests on 28 metals, its plasma frequencies missed the measured ones by 13% in the median and were mostly too high, most of all in the magnets Fe and FeSn, at 1.7 and 2.6 times the measured."}, "notes": ["BoltzTraP2 interpolated the bands from 654 irreducible k-points. The sums over the Fermi surface are at 300 K, without spin–orbit coupling. The plasma frequency is Drude's, unscreened. All electrons are taken to have one mean free path λ, which isn't calculated. Correlations that make electrons heavier are left out."], "structure": {"cell": {"a": 6.598, "b": 11.564, "c": 6.606, "beta": 109.55}, "sites": [["Sc", "4g", 0, 0.1651, 0], ["Zr", "4h", 0, 0.3412, 0.5], ["Se", "4i", 0.2465, 0, 0.2463], ["Se", "8j", 0.2486, 0.1682, 0.7488]], "relaxed_in": "r²SCAN", "starting_structure": "a calculated one from the Alexandria database"}, "values": {"plasma_frequency_eV": 3.2, "rms_fermi_velocity_1e5_m_per_s": 4.96, "resistivity_times_mean_free_path_1e-16_ohm_m2": 24.2, "lowest_plasma_frequency_eV": 2.43, "highest_plasma_frequency_eV": 3.9, "resistivity_times_mean_free_path_along_best_axis_1e-16_ohm_m2": 16.0, "resistivity_times_mean_free_path_along_worst_axis_1e-16_ohm_m2": 39.8}, "ground_state": {"method": "r²SCAN", "program": "dft", "energy_above_hull_meV_per_atom": 51, "magnetic_order": "none"}, "notes_on_the_results": {"notes": ["The plasma frequency is 3.90 eV at 2° from [101], 3.10 at 2° from [10−1] and 2.43 along b, with a root mean square of 3.20. On their own k-mesh, these sums have 0.38 states per eV and atom at the Fermi level.", "The resistivity times λ is 16.0 × 10⁻¹⁶ Ω m² along [101], 27.4 along [10−1] and 39.8 along b, with a harmonic mean of 24.2."]}, "run_times": {"this_property": ["r²SCAN single point with band energies, 5 runs (10 atoms, 192 k-points): from 7 s (bands at 94 k-points) to 42 s (bands at 320 k-points) on 16 vCPUs, summing to 2.0 min.", "BoltzTraP2, band interpolation and Boltzmann transport, 3 runs (10 atoms, 4 bands): from 2 s (94 irreducible k-points) to 4 s (654 irreducible k-points) on 4 vCPUs (AMD EPYC), summing to 9 s.", "Together these used 33 vCPU-minutes."]}}